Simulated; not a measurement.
{"formula": "TlAg2RhBr6", "space_group": "R-3", "property": "spin–orbit splittings at the band edges", "method": {"name": "r²SCAN with spin–orbit coupling", "program": "dft", "known_error": "In our tests on 11 semiconductors with no atom heavier than tellurium, r²SCAN's split-off energies were typically 5% under the measured ones (in Carrier and Wei, arXiv:cond-mat/0403409), while its gaps are usually too narrow, and its spin splittings have had only one test against measurement (Sakano et al., arXiv:1205.3005)."}, "notes": ["The bands, and so the gap, were made self-consistent with spin–orbit coupling, with no atom moved.", "The crystal has an inversion, which with time reversal keeps every level twofold, so no band's spins are split.", "Coordinates of k are in the reciprocal axes of the conventional cell.", "The remaining notes are on the crystal's structure and ground state.", "r²SCAN+rVV10 puts Cu's and Ag's filled d levels too high, so such a compound's gap is typically 1 to 2 eV too narrow, and can close."], "structure": {"cell": {"a": 6.896, "c": 20.778}, "sites": [["Tl", "3a", 0, 0, 0], ["Ag", "6c", 0, 0, 0.1563], ["Rh", "3b", 0, 0, 0.5], ["Br", "18f", 0.028, 0.306, 0.4296]], "relaxed_in": "r²SCAN+rVV10", "starting_structure": "a calculated one from the Alexandria database"}, "values": {"r²SCAN_gap_without_the_coupling_eV": 1.33, "r²SCAN_gap_with_the_coupling_eV": 1.29, "valence_top_at": "zone-boundary point k = (0, 0.5, 1)", "conduction_bottom_at": "zone-boundary point k = (0.5, 0, 0.5)", "valence_spin_splitting_meV": 0, "valence_spin_splitting_coefficient_α_eV_Å": 0, "conduction_spin_splitting_meV": 0, "conduction_spin_splitting_coefficient_α_eV_Å": 0}, "ground_state": {"method": "r²SCAN+rVV10", "program": "dft", "energy_above_hull_meV_per_atom": 46, "magnetic_order": "none"}, "notes_on_the_results": {"notes": ["Without the coupling, neither edge is a threefold level that lies clear of the other bands, so no split-off energy is given."]}, "run_times": {"this_property": ["r²SCAN single point, 2 runs (10 atoms): 8 s (50 k-points) and 17 s (196 k-points) on 4 vCPUs (Intel Xeon).", "r²SCAN single point with band energies, 2 runs (10 atoms, 50 k-points): 12 s (bands at 18 k-points) and 17 s (bands at 38 k-points) on 4 vCPUs (Intel Xeon).", "r²SCAN+SOC single point with band energies (10 atoms, 50 k-points, with a search for the band edges over many further k-points): 7 s on 16 vCPUs (Intel Xeon).", "Together these used 5.5 vCPU-minutes."]}}